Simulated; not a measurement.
{"formula": "WCr2Al", "space_group": "Imm2", "property": "altermagnetism and spin splitting", "method": {"name": "r²SCAN", "program": "dft", "known_error": "Its classing of a given order agreed with a second analysis for all 137 antiferromagnets in our tests, so it is as sure as the calculated order and structure."}, "notes": ["The values leave out spin–orbit coupling.", "The remaining notes are on the crystal's structure and ground state.", "r²SCAN puts the magnetic metals Cr, Fe and Co too low in energy beside many of their compounds, so one that has been made can seem unstable, most of all where that element is among its competing phases.", "The magnetic orders were compared without spin–orbit coupling, which is strong on W, and can change which is lowest.", "r²SCAN can give a metal moments that are too large, or that the real one lacks, and can choose the wrong order."], "structure": {"cell": {"a": 3.085, "b": 4.219, "c": 8.476}, "sites": [["W", "2a", 0, 0, 0], ["Cr", "2a", 0, 0, 0.4823], ["Cr", "2b", 0, 0.5, 0.7399], ["Al", "2b", 0, 0.5, 0.2364]], "relaxed_in": "r²SCAN", "starting_structure": "a calculated one from the Alexandria database"}, "values": {"is_altermagnet": false, "largest_spin_moment_within_a_sphere_μB": 2.08}, "ground_state": {"method": "r²SCAN", "program": "dft", "energy_above_hull_meV_per_atom": 110, "magnetic_order": "antiferromagnetic"}, "notes_on_the_results": {"notes": ["In the calculated order, spins are opposed in all of the Cr1–Cr2 pairs at 2.57 Å and in none at 3.04 Å. An element's sites are numbered as they come in the structure. The real crystal's pattern can be another.", "It isn't an altermagnet, since a translation takes one spin's atoms to the other's, which makes the two spins' bands the same at every k-point. None of the orders that were searched is one.", "The remaining notes are on the crystal's structure and ground state.", "Another structure of this formula, one built by analogy with a form of Mn₂WAl, in space group Fm-3m, lies 48 meV per atom below the crystal."]}}